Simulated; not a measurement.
{"fragment": "Al", "formula": "Al", "covered_by": "Al*, 4 in the cell, or 3.9 a nm²", "face": "IrAl(110)", "about": "Part of a network of reactions for the thermal atomic layer deposition of IrAl on itself. The slab was cut from the crystal at rev-vdW-DF2's lattice (a = 3.006 Å), and is 6.5 Å thick, with its lowest 50% of atoms held and Al and Ir outermost. In rev-vdW-DF2 it had the lowest surface energy, by only 1 to 3%, of 8 endings of 5 low-index faces that aren't polar, each in its smallest cell, at chemical potentials midway between those of the film's equilibria with its two neighbouring solids. In rev-vdW-DF2's tests of this slab with Cl, CO and an adatom, a finer k-mesh than the energies' moved an energy of adsorption by up to 0.04 eV (2.2%), a wider cell (where the site was the same) by 0.02 eV (1.0%), and more held layers by 0.08 eV (4.1%), where the percentages are of those energies' mean size.", "method": "Plane-wave PAW DFT in our DFT code. rev-vdW-DF2 made the structures and vibrations, from starts that learned potentials proposed, and r²SCAN+rVV10, optB88-vdW and RPBE are single points on those structures. optB88-vdW is close kin to rev-vdW-DF2, so their agreement shows little. RPBE has no dispersion, so it binds large fragments too weakly, to the slab and to each other. A star marks what is adsorbed. Energies are electronic, with no zero-point energy unless they say so. PET-MAD ran with D3 dispersion. The slab is Al32Ir32, with its lowest 32 atoms held, in a cell of 1.02 nm² by 22.5 Å, with a dipole correction. Its k-mesh is 2×2 shifted for structures and 3×3 for energies, which are extrapolated from a Gaussian smearing of 0.2 eV. Each energy had a search for lower electronic states. rev-vdW-DF2's also tested for a magnet, and the other methods have spin only where it found one. In a bond or a structure the slab's atoms are marked (s) and the layer's (l), and z is from the slab's highest atom under the layer alone. Atoms count as bonded within 1.22 times the sum of their covalent radii plus 0.1 Å, and hollows of different stacking aren't told apart. Wavenumbers are with the slab held still, so by the reduced mass the stretch of a bond to one of its atoms is too low, by up to about half where that atom is much the lighter. The layer is held still too, so the stretch of a heavy atom's bond to one of its light atoms can be several times too low. The layer serves as the surface. Its atoms stay near their places in the lowest arrangement found in which all touch the slab, and none of the slab's moves by over about 1.8 Å. Each energy is taken against that layer alone. Whatever the equation names is added to the whole layer. Whether such a layer would form, or last at a process's temperature, isn't tested here.", "the_layer_alone_in_rev-vdW-DF2": {"copies_by_their_bonds": {"Al to 2 Al and 2 Ir": 4}}, "known_errors": ["Against 9 binding energies of H, O and small molecules on Ru, Rh and Ir, derived from measurements, the mean absolute error was 0.33 eV (29% of the mean size) in rev-vdW-DF2, 0.49 (43%) in r²SCAN+rVV10, 0.33 (29%) in optB88-vdW and 0.29 (25%) in RPBE. In rev-vdW-DF2, all of them were too strong. RPBE's error is mostly that of NH₃ and two alkanes, which it binds too weakly or not at all. In rev-vdW-DF2, 7 differences between them of over 0.2 eV (0.61 on average) were 25% off, and 100% had the right sign. So rev-vdW-DF2 missed our pass mark (0.2 eV and 25%, with differences under 50% off and 85% right in sign). Trends between faces are barely tested. No measured case had a halogen, a precursor or a large ligand, or was on Mo or a compound.", "That check is of clean faces. Among spectators only two values were checked, water's binding among O on Ru and CO's barrier to burning among O on Rh (with 0.44 of a layer, against the measured 0.5), and the mean absolute error was 0.18 eV (20% of the mean size) in rev-vdW-DF2, 0.33 (37%) in r²SCAN+rVV10, 0.18 (21%) in optB88-vdW and 0.27 (30%) in RPBE. These are too few for a pass.", "A lower arrangement may exist. A fragment that is no step's reactant has seldom had such a start.", "Of 161 random states and tops on covered faces, a search twice as long from another seed found one lower by over 0.1 eV for 29 (18%), by 1.12 eV at most, and only a higher one for 25. It found one for 1 of the 2 that had none.", "In 14 random cases with no spin in the narrower cells, VASP's r²SCAN+rVV10 gave the saddles' heights over their two ends within 0.008 eV of this program's on average (1.0% of their mean size), and 0.04 eV at worst."], "search": "The learned potential PET-MAD relaxed 32 starts. Another learned potential relaxed the lowest again, with more starts. DFT relaxed 2 of the proposed structures.", "reaction": "Al(solid) → Al*", "its_energy_eV": {"covered": {"rev-vdW-DF2": -0.22, "r²SCAN+rVV10": -0.29, "optB88-vdW": -0.23, "RPBE": -0.16, "range": "0.13 eV, 58% of their mean size (0.07 eV without RPBE)", "signs": "agree"}, "clean": {"rev-vdW-DF2": -0.88, "r²SCAN+rVV10": -0.91, "optB88-vdW": -0.91, "RPBE": -0.67}}, "rise_from_the_clean_face_eV": {"rev-vdW-DF2": 0.66, "r²SCAN+rVV10": 0.62, "optB88-vdW": 0.68, "RPBE": 0.51, "range": "0.17 eV, 28% of their mean size (0.06 eV without RPBE)", "signs": "agree"}, "in_rev-vdW-DF2": {"bonded": "Al to 4 Al and 2 Ir", "bonded_on_the_clean_face": "Al to 2 Al and 2 Ir", "bonds_to_the_slab_Å": {"Al1–Ir(s)": [2.57, 2.57], "Al1–Al(l)": [2.89, 2.9], "Al1–Al(s)": [3.0, 3.0]}, "bader_charge_e": 0.89, "work_function_eV": {"the_layer_alone": 4.16, "with_it": 4.34}, "wavenumbers_cm-1": "126 168 243", "structure_Å": "Al1 0.00 0.00 1.91; Al(s) 1.79 -1.27 -0.13; Al(s) -1.80 1.27 -0.13; Ir(s) 0.83 1.17 -0.22; Ir(s) -0.83 -1.18 -0.22; Al(l) 1.67 2.36 1.80; Al(l) -1.68 -2.37 1.80"}, "run_times": ["a search for a fragment's layers with the learned potential PET-MAD (84 atoms): 885 s on 16 vCPUs (AMD EPYC).", "anneals by molecular dynamics, and relaxations with a learned potential, and not DFT (68 atoms): 103 s on one shared H100.", "relaxations with a learned potential, and not DFT, 2 runs (68 to 69 atoms): 1 to 5 s each on one shared H100.", "rev-vdW-DF2 relaxation of a slab in our DFT code, 6 runs (68 to 69 atoms): 29 to 53 s each on 16 vCPUs (AMD EPYC, Intel Xeon).", "rev-vdW-DF2 single point on a slab in our DFT code, with a search for lower electronic states, 3 runs (68 to 69 atoms): 20 to 236 s each on 16 vCPUs (AMD EPYC, Intel Xeon).", "a search for a fragment's poses with the learned potential PET-MAD (69 atoms): 55 s on 16 vCPUs (AMD EPYC).", "r²SCAN+rVV10 single point on a slab in our DFT code, with a search for lower electronic states, 2 runs (68 to 69 atoms): 74 to 122 s each on 16 vCPUs (AMD EPYC).", "optB88-vdW single point on a slab in our DFT code, with a search for lower electronic states, 2 runs (68 to 69 atoms): 34 to 54 s each on 16 vCPUs (AMD EPYC).", "RPBE single point on a slab in our DFT code, with a search for lower electronic states, 2 runs (68 to 69 atoms): 31 to 38 s each on 16 vCPUs (AMD EPYC, Intel Xeon).", "rev-vdW-DF2 force constants of an adsorbate by finite differences in our DFT code (69 atoms): 51 s on 16 vCPUs (AMD EPYC)."]}